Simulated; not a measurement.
{"material": "ZrNi4P2", "space_group": "P4_2/mnm (136)", "method": "Plane-wave PAW DFT in our DFT code, on a perfect, fully ordered crystal, which may really be disordered, or stable only at another pressure or temperature. The main method, r²SCAN, relaxed it at 0 K within its space group, and searched its primitive cell for a lower electronic or magnetic state. Its Fermi surface is in r²SCAN, PBEsol, LAK (the meta-GGA of Lebeda, Aschebrock and Kümmel), HSE06 and r²SCAN with spin–orbit coupling, all from that structure and any moments, with no further search. Spin–orbit coupling is left out unless it's named. The interpolated bands were cut into sheets at a row of energies, for a thermal mean at 295 K, and Chambers's formula was summed over the electrons' semiclassical orbits on them, without magnetic breakdown. Except in any section on phonons, the scattering isn't calculated. Every state is assumed to have either the same mean free path λ or the same relaxation time, whose size then cancels from the weak-field Hall coefficient. In r²SCAN, PBEsol, LAK, HSE06 and r²SCAN with spin–orbit coupling the sheets are the program's coarser ones, since the run with the usual ones failed. The Hall tensors for assumed scattering in r²SCAN, PBEsol, LAK, HSE06 and r²SCAN with spin–orbit coupling, at 295 K, and any bands' parts of them, come instead from further runs, in which our own code summed the weak-field limit of Chambers's formula over the sheets' triangles, with no orbits. Those sheets were cut at the usual accuracy.", "definitions": "The Hall tensor R is that of E = (R B) × J, and is negative for electrons. Its mean is a third of its trace. The Hall density is 1/|eR|, from that mean, and counts the carriers only for a single round pocket. ρλ is the resistivity times an equal path, and its mean is that of the mean conductivity. The Hall mobility is the size of the mean R over the mean resistivity, so in an anisotropic metal it mixes directions. It's left out where the anisotropy is extreme, or puts it above the mobility for every choice of axes. The ballistic conductance is per area of the named plane. x lies along a, y in the plane of a and b, and z at right angles to both.", "tests": "Our tests, as shares of a Hall tensor's largest component (or of 0.5e-10 m³/C, if that is more), for assumed scattering: in the main method, finer meshes and sheets moved about 4,000 metals' tensors at 0 K by a median 0.3%, about one in 100 by over 10%, and the worst by 56%. Our own sum over the triangles stands in for the orbits where the usual sheets failed, where ρλ differs over tenfold between directions, or where the tensors at 0 and 295 K lie very far apart. In PBEsol, VASP with BoltzTraP2 repeated 131 cells of up to 8 atoms within a median 2.5% for equal paths and 5% for equal times, though a tenth were over about 20% off, and the worst 73%. The finer settings moved the mean transverse magnetoresistance at 100 T nm by a median 0.3% of itself and up to 20%, where it's over 0.001%. HSE06's k-mesh is twice as coarse as the others', and neither it nor the phonons' meshes were tested.", "lab_check": "Our Hall coefficients missed their lab check, which was fixed beforehand for equal paths. In 15 nonmagnetic compounds at room temperature, two of them silicides and none an aluminide, the main method's differed from the measured ones by a median 59%, with one sign wrong, and 5 of 14 elements' signs were wrong too. For equal times the compounds' differed by 57%, with no sign wrong. With the phonons' own scattering they differed by 39%, with no sign wrong, in the 14 that gave a value. Most of the measurements are of films or were read off figures, and three doubtful ones were left out. Other studies of three of our worst misses, which we looked for only afterwards, differ from those used by up to tenfold and lie nearer to ours, so these figures may overstate our errors up to twofold.", "series": ["Crystals in P4_2/mnm with 8 Ni, 4 P and 2 X in the primitive cell: Hall coefficients"], "doubts": ["Some of these results are doubtful; see the notes after them."], "with_the_phonons'_scattering": "Its phonons weren't calculated, so its stability is unchecked too.", "Hall_coefficient_at_295_K_for_assumed_scattering_1e-10_m3_C": {"r²SCAN": {"equal_mean_free_paths": {"field along a": 0.766, "field along c": 0.279, "mean": 0.603}, "equal_relaxation_times": {"field along a": 0.991, "field along c": 2.57, "mean": 1.52}}, "PBEsol": {"equal_mean_free_paths": {"field along a": 0.779, "field along c": -0.017, "mean": 0.514}, "equal_relaxation_times": {"field along a": 0.976, "field along c": 2.51, "mean": 1.49}}, "LAK": {"equal_mean_free_paths": {"field along a": 0.854, "field along c": 0.277, "mean": 0.661}, "equal_relaxation_times": {"field along a": 0.915, "field along c": 2.42, "mean": 1.42}}, "HSE06": {"equal_mean_free_paths": {"field along a": 0.889, "field along c": 2.36, "mean": 1.38}, "equal_relaxation_times": {"field along a": 1.36, "field along c": 2.63, "mean": 1.78}}, "r²SCAN with spin–orbit coupling": {"equal_mean_free_paths": {"field along a": 0.845, "field along c": 0.082, "mean": 0.591}, "equal_relaxation_times": {"field along a": 1.17, "field along c": 2.65, "mean": 1.66}}}, "its_mean_for_equal_paths": {"sign": "All 5 methods with a value have it positive, though they share that assumption.", "range_across_methods_1e-10_m3_C": 0.866, "as_percent_of_their_mean_size": 120.0}, "from_that_mean": {"r²SCAN": {"sign": "as of holes", "Hall_density_1e22_per_cm3": 10.3, "Hall_density_per_atom": 1.25, "Hall_mobility_for_each_nm_of_path_cm2_V_s": 0.503}, "PBEsol": {"sign": "as of holes", "Hall_density_1e22_per_cm3": 12.1, "Hall_density_per_atom": 1.46, "Hall_mobility_for_each_nm_of_path_cm2_V_s": 0.426}, "LAK": {"sign": "as of holes", "Hall_density_1e22_per_cm3": 9.44, "Hall_density_per_atom": 1.14, "Hall_mobility_for_each_nm_of_path_cm2_V_s": 0.551}, "HSE06": {"sign": "as of holes", "Hall_density_1e22_per_cm3": 4.53, "Hall_density_per_atom": 0.545, "Hall_mobility_for_each_nm_of_path_cm2_V_s": 1.17}, "r²SCAN with spin–orbit coupling": {"sign": "as of holes", "Hall_density_1e22_per_cm3": 10.6, "Hall_density_per_atom": 1.27, "Hall_mobility_for_each_nm_of_path_cm2_V_s": 0.48}}, "by_band_in_r²SCAN_for_equal_paths": {"about": "The bands near the Fermi level, upwards in energy, but for those with next to no part. Two that a screw axis sticks together on a face of the zone count as one.", "bands": [{"percent_of_the_conductivity": 1.0, "part_of_the_mean_Hall_coefficient_1e-10_m3_C": 0.281}, {"percent_of_the_conductivity": 43.0, "part_of_the_mean_Hall_coefficient_1e-10_m3_C": 1.0}, {"percent_of_the_conductivity": 56.0, "part_of_the_mean_Hall_coefficient_1e-10_m3_C": -0.681}]}, "magnetoresistance": {"about": "The rise of the resistivity in a field, in % and to no finer than 0.001, for equal paths. It depends only on the field times the path. A mean is over fields and currents along x, y and z. These values have no lab check.", "transverse_mean": {"r²SCAN": {"100 T nm": 1.8, "1000 T nm": 44.0}, "PBEsol": {"100 T nm": 1.8, "1000 T nm": 44.0}, "LAK": {"100 T nm": 1.8, "1000 T nm": 44.0}, "HSE06": {"100 T nm": 1.9, "1000 T nm": 45.0}, "r²SCAN with spin–orbit coupling": {"100 T nm": 2.5, "1000 T nm": 58.0}}, "longitudinal_mean": {"r²SCAN": {"100 T nm": 0.65, "1000 T nm": 13.0}, "PBEsol": {"100 T nm": 0.72, "1000 T nm": 14.0}, "LAK": {"100 T nm": 0.65, "1000 T nm": 13.0}, "HSE06": {"100 T nm": 0.64, "1000 T nm": 9.9}, "r²SCAN with spin–orbit coupling": {"100 T nm": 0.58, "1000 T nm": 11.0}}, "in_r²SCAN_at_100_T_nm": {"field along x": {"current along x": 0.76, "current along y": 2.0, "current along z": 2.0}, "field along y": {"current along x": 2.0, "current along y": 0.76, "current along z": 2.0}, "field along z": {"current along x": 1.3, "current along y": 1.3, "current along z": 0.45}}}, "Fermi_surface": {"r²SCAN": {"rho_lambda_1e-16_ohm_m2": {"along a": 12.7, "along c": 10.7, "mean": 12.0}, "mean_speed_1e5_m_s": 2.7, "ballistic_conductance_1e15_S_m2": {"(001)": 0.68, "(100)": 0.59, "(110)": 0.605, "(101)": 0.658, "(111)": 0.642}}, "PBEsol": {"rho_lambda_1e-16_ohm_m2": {"along a": 12.8, "along c": 10.9, "mean": 12.1}, "mean_speed_1e5_m_s": 2.54, "ballistic_conductance_1e15_S_m2": {"(001)": 0.67, "(100)": 0.59, "(110)": 0.601, "(101)": 0.65, "(111)": 0.637}}, "LAK": {"rho_lambda_1e-16_ohm_m2": {"along a": 12.8, "along c": 10.7, "mean": 12.0}, "mean_speed_1e5_m_s": 2.71, "ballistic_conductance_1e15_S_m2": {"(001)": 0.679, "(100)": 0.588, "(110)": 0.606, "(101)": 0.658, "(111)": 0.641}}, "HSE06": {"rho_lambda_1e-16_ohm_m2": {"along a": 11.7, "along c": 11.8, "mean": 11.7}, "mean_speed_1e5_m_s": 4.06, "ballistic_conductance_1e15_S_m2": {"(001)": 0.625, "(100)": 0.612, "(110)": 0.649, "(101)": 0.634, "(111)": 0.639}}, "r²SCAN with spin–orbit coupling": {"rho_lambda_1e-16_ohm_m2": {"along a": 13.4, "along c": 10.6, "mean": 12.3}, "mean_speed_1e5_m_s": 2.63, "ballistic_conductance_1e15_S_m2": {"(001)": 0.671, "(100)": 0.562, "(110)": 0.578, "(101)": 0.649, "(111)": 0.634}}}, "at_0_K": {"Hall_coefficient_1e-10_m3_C": {"r²SCAN": {"equal_mean_free_paths": {"field along a": 0.429, "field along c": -0.873, "mean": -0.005}, "equal_relaxation_times": {"field along a": 0.597, "field along c": 2.08, "mean": 1.09}}}, "largest_change_of_a_component_with_finer_meshes_and_sheets_in_r²SCAN": {"equal_mean_free_paths": {"1e-10_m3_C": 0.004, "percent_of_the_largest_component": 0.4}, "equal_relaxation_times": {"1e-10_m3_C": 0.004, "percent_of_the_largest_component": 0.2}}}, "copper_calculated_likewise": {"Hall_coefficient_at_295_K_1e-10_m3_C": {"with_the_phonons'_scattering": {"r²SCAN": -0.399, "PBEsol": -0.389, "RPBE": -0.477}, "equal_mean_free_paths": {"r²SCAN": -0.357, "PBEsol": -0.358, "LAK": -0.35, "HSE06": -0.375}, "equal_relaxation_times": {"r²SCAN": -0.452, "PBEsol": -0.453, "LAK": -0.444, "HSE06": -0.472}}, "transverse_magnetoresistance_at_100_T_nm_percent": {"r²SCAN": 0.027, "PBEsol": 0.027, "LAK": 0.027, "HSE06": 0.028}}, "structure_in_r²SCAN": {"conventional_cell": {"lengths_A": [6.8952, 6.8952, 3.5456], "angles_deg": [90.0, 90.0, 90.0]}, "primitive_vectors_A": [[6.8952, 0.0, 0.0], [0.0, 6.8952, 0.0], [0.0, 0.0, 3.5456]], "fractional_sites": [["Zr", 0.0, 0.0, 0.0], ["Zr", 0.5, 0.5, 0.5], ["Ni", 0.1656, 0.5843, 0.0], ["Ni", 0.8344, 0.4157, 0.0], ["Ni", 0.9157, 0.6656, 0.5], ["Ni", 0.0843, 0.3344, 0.5], ["Ni", 0.3344, 0.0843, 0.5], ["Ni", 0.6656, 0.9157, 0.5], ["Ni", 0.5843, 0.1656, 0.0], ["Ni", 0.4157, 0.8344, 0.0], ["P", 0.2804, 0.2804, 0.0], ["P", 0.7196, 0.7196, 0.0], ["P", 0.2196, 0.7804, 0.5], ["P", 0.7804, 0.2196, 0.5]]}, "notes_on_the_results": {"doubts": ["In HSE06 the program warned of a possible lower state, with a gap or unpaired spins, though true metals can get that warning too. None was searched for."]}, "run_times": ["r²SCAN relaxation of the crystal, with a search for lower electronic states, in our DFT code (14 atoms): 189 s on 32 vCPUs (Intel Xeon).", "r²SCAN Fermi sheets at 295 K, with their orbits in a magnetic field, in our DFT code, in which at least one calculation stopped for want of memory: 59 s on 16 vCPUs (AMD EPYC).", "r²SCAN Fermi sheets at 295 K, with their orbits in a magnetic field, in our DFT code (14 atoms): 46 s on 16 vCPUs (AMD EPYC).", "r²SCAN Fermi sheets at 0 K, with their orbits in a magnetic field, in our DFT code, 2 runs (14 atoms): 34 to 79 s each on 16 vCPUs (AMD EPYC).", "PBEsol Fermi sheets at 295 K, with their orbits in a magnetic field, in our DFT code, in which at least one calculation stopped for want of memory: 105 s on 16 vCPUs (Intel Xeon).", "PBEsol Fermi sheets at 295 K, with their orbits in a magnetic field, in our DFT code (14 atoms): 73 s on 16 vCPUs (Intel Xeon).", "LAK Fermi sheets at 295 K, with their orbits in a magnetic field, in our DFT code, in which at least one calculation stopped for want of memory: 167 s on 16 vCPUs (Intel Xeon).", "LAK Fermi sheets at 295 K, with their orbits in a magnetic field, in our DFT code (14 atoms): 60 s on 16 vCPUs (AMD EPYC 9755).", "HSE06 Fermi sheets at 295 K, with their orbits in a magnetic field, in our DFT code, in which at least one calculation stopped for want of memory: 100 s on 16 vCPUs (AMD EPYC).", "HSE06 Fermi sheets at 295 K, with their orbits in a magnetic field, in our DFT code (14 atoms): 64 s on 16 vCPUs (Intel Xeon).", "r²SCAN with spin–orbit coupling Fermi sheets at 295 K, with their orbits in a magnetic field, in our DFT code, in which at least one calculation stopped for want of memory: 417 s on 16 vCPUs (Intel Xeon).", "r²SCAN with spin–orbit coupling Fermi sheets at 295 K, with their orbits in a magnetic field, in our DFT code (14 atoms): 66 s on 16 vCPUs (AMD EPYC 9R45).", "r²SCAN Fermi sheets at 295 K, for the sum over their triangles, in our DFT code (14 atoms): 370 s on 16 vCPUs (AMD EPYC).", "PBEsol Fermi sheets at 295 K, for the sum over their triangles, in our DFT code (14 atoms): 317 s on 16 vCPUs (Intel Xeon).", "LAK Fermi sheets at 295 K, for the sum over their triangles, in our DFT code (14 atoms): 1,341 s on 16 vCPUs (Intel Xeon).", "HSE06 Fermi sheets at 295 K, for the sum over their triangles, in our DFT code (14 atoms): 468 s on 16 vCPUs (AMD EPYC).", "r²SCAN with spin–orbit coupling Fermi sheets at 295 K, for the sum over their triangles, in our DFT code (14 atoms): 612 s on 16 vCPUs (AMD EPYC)."]}